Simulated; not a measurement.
{"formula": "MnAsO4", "space_group": "P2_1/c", "property": "orbital make-up of the electronic states", "method": {"name": "r²SCAN+U (U = 1.7 eV on Mn), with Löwdin's projections of the states", "program": "our DFT code", "known_error": "In our tests on eleven compounds of Cr to Ni, VASP's U, which acts on other orbitals than our DFT code's, gave the d states 1 to 9 points more of the valence edge, in one made the lowest empty state another band's, and moved the d states' centre up by up to 0.4 eV and the anion's p down by up to 0.6 in the five where those were compared, while another choice of orbitals often changes a share by 10 to 60% of itself."}, "notes": ["Our DFT code projects the states on free atoms' orbitals, made orthogonal by Löwdin's method, and our own script averages over energy, so counts and shares are approximate.", "A shell's centre is the mean energy of the middle 80% of its filled states, over all its element's atoms, and its marks are the means around their 10% and 90% points. Its count includes its share of the bonds, so a formally empty shell has one too.", "What a shell has below the lowest energy that is counted, as in the 2s bands of N, O and F, is left out, so its count can be short.", "Energies are from the valence-band top, and states are counted down to −12 eV, or −17 for As 4s. A shell may have gaps between its marks, so its centre is a mean and needn't be a level. Weight in a distant band can pull a mark far out, and the centre too.", "The U lowers the filled states of the shell that it acts on and raises the empty ones, so these figures depend on its size.", "The shares of the highest filled and the lowest empty state are means over any states that are degenerate with them. Those within 0.3 eV can differ, since a flatter band nearby can outweigh that state.", "The rest of the states lies in shells that aren't named, such as most elements' outer s, or in no orbital, as between the atoms. Most metals' empty p shells aren't projected on, so their neighbours' counts and shares take in part of that weight.", "The remaining notes are on the crystal's structure and ground state.", "In our tests on oxides, the gap in r²SCAN with a U missed measured ones by 0.5 eV on average, and was about as often too wide as too narrow.", "r²SCAN+U can choose the wrong magnetic order, or give one to a crystal that really has none."], "caution": "The crystal's structure or ground state is in some doubt; see the notes after the results.", "structure": {"cell": {"a": 4.806, "b": 8.964, "c": 7.993, "beta": 122.96}, "sites": [["Mn", "2a", 0, 0, 0], ["Mn", "2d", 0.5, 0, 0.5], ["As", "4e", 0.1825, 0.18, 0.7186], ["O", "4e", 0.1438, 0.1303, 0.2273], ["O", "4e", 0.1734, 0.6238, 0.9871], ["O", "4e", 0.2458, 0.1225, 0.9367], ["O", "4e", 0.4871, 0.6209, 0.7858]], "relaxed_in": "r²SCAN+U (U = 1.7 eV on Mn)", "starting_structure": "a measured one from the Crystallography Open Database"}, "values": {"filled_shells": {"Mn 3d": {"electrons_per_atom": 4.9, "centre_eV": -3.61, "lower_mark_eV": -5.9, "upper_mark_eV": -1.1}, "As 4s": {"electrons_per_atom": 0.5, "centre_eV": -9.38, "lower_mark_eV": -9.7, "upper_mark_eV": -7.2}, "As 4p": {"electrons_per_atom": 1.1, "centre_eV": -5.51, "lower_mark_eV": -6.7, "upper_mark_eV": -2.8}, "O 2p": {"electrons_per_atom": 5.0, "centre_eV": -3.27, "lower_mark_eV": -6.8, "upper_mark_eV": -1.2}}, "shares_within_0.3_eV_of_the_valence_band_top_percent": {"O 2p": 57, "Mn 3d": 38, "As 4p": 1, "the rest": 4}, "shares_within_0.3_eV_of_the_conduction_band_bottom_percent": {"Mn 3d": 55, "O 2p": 31, "As 4p": 3, "As 4s": 2, "the rest": 9}, "shares_of_the_highest_filled_state_percent": {"O 2p": 63, "Mn 3d": 34, "the rest": 3}, "shares_of_the_lowest_empty_state_percent": {"Mn 3d": 59, "O 2p": 24, "As 4p": 7, "the rest": 10}, "other_spins_edge_below_the_valence_band_top_eV": 0.96, "other_spins_edge_above_the_conduction_band_bottom_eV": 1.76, "top_and_bottom_have_opposite_spins": false}, "ground_state": {"method": "r²SCAN+U", "program": "our DFT code", "energy_above_hull_meV_per_atom": 0, "magnetic_order": "ferromagnetic"}, "notes_on_the_results": {"notes": ["The remaining notes are on the crystal's structure and ground state.", "The electrons with a U may settle in several states, and this is the lowest that a search found in this cell."]}, "run_times": {"this_property": ["Our DFT code, r²SCAN+U single point with density of states (24 atoms, 72 k-points, 756-point k-mesh for the density of states, spin-polarised): 96 s on 16 vCPUs (AMD EPYC)."]}}